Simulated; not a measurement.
{"formula": "Zr2AuC", "space_group": "Cmcm", "property": "Mössbauer parameters", "of": {"nucleus": "197Au"}, "method": {"name": "r²SCAN", "program": "dft", "known_error": "Those of linear gold(I) were 11 to 38% too small, and those of square-planar gold(III) up to 1.9 mm/s off, most of all where the measured one is near zero."}, "notes": ["Spin–orbit coupling is left out, which can move the gradients at and beside Au. In our tests it moved some heavy elements' by next to nothing, and Bi's in Bi₂Se₃ by over half.", "The line was fitted to shifts from −1.47 to +2.45 mm/s, so one outside that range may be further off."], "values": {"sites": {"Au": {"isomer_shift_mm_per_s": null, "quadrupole_splitting_mm_per_s": 2.12, "Vzz_1e21_V_per_m2": 19.6, "asymmetry": 0.32, "Vzz_axis": "along a"}}}, "structure": {"cell": {"a": 3.277, "b": 17.309, "c": 4.698}, "sites": [["Zr", "4c", 0, 0.1034, 0.25], ["Zr", "4c", 0, 0.2891, 0.25], ["Au", "4c", 0, 0.4555, 0.25], ["C", "4c", 0, 0.6962, 0.25]], "relaxed_in": "r²SCAN", "starting_structure": "a calculated one from the Open Quantum Materials Database"}, "ground_state": {"method": "r²SCAN", "program": "dft", "energy_above_hull_meV_per_atom": 0, "magnetic_order": "none"}, "notes_on_the_results": {"notes": ["The parameters are for atoms at rest. Velocities are for the γ ray of 77.3 keV. The splitting has the sign of eQVzz, for the ground level's tabulated quadrupole moment Q of +547 mb (Stone, IAEA, INDC(NDS)-0833, 2021).", "At Au the isomer shift comes out as +4.77 mm/s.", "By Löwdin's projections in the DFT code, Au's d orbitals hold 9.59 electrons, and dxy + dx²−y² − (dxz + dyz)/2 − dz² is −0.05, with z along the axis of Vzz. These counts move charge from anions to cations, so they compare only between sites with like neighbours, and to about 0.03 electron. A positive imbalance makes Vzz more positive, but uneven p orbitals, which aren't counted, often outweigh it.", "The isomer shift is against a source in Pt, from the density at the nucleus by a straight line that is fitted to the measured shifts of 12 sites. It misses those by nearly a fifth of their range, so the shift isn't given as a value."]}, "run_times": {"this_property": ["r²SCAN single point with electric field gradients (8 atoms, 3,000 k-points): 3.8 min on 4 vCPUs (Intel Xeon).", "r²SCAN single point with electric field gradients on a coarser k-mesh as a check (8 atoms, 1,440 k-points): 65 s on 4 vCPUs (Intel Xeon).", "r²SCAN single point (8 atoms, 630 k-points): 27 s on 4 vCPUs (AMD EPYC).", "Together these used 21 vCPU-minutes."]}}